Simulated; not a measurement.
{"formula": "HoYCu2O4", "space_group": "P-3m1", "property": "band gap", "method": {"name": "HSE06, without phonons or spin–orbit coupling", "program": "our DFT code", "known_error": "In our tests on 80 compounds of Cu or Ag, HSE06 missed the measured gap by 0.35 eV on average, and was usually too narrow."}, "notes": ["Real 4f levels can lie within the gap, and absorb light below it.", "The remaining notes are on the crystal's structure and ground state.", "Ho is calculated as trivalent, with its 4f electrons held in the core, so their moment and levels are left out. Its PAW file is pslibrary's, regenerated with an added f projector that was set by agreement with VASP.", "r²SCAN binds monovalent Cu in oxides too weakly against divalent Cu and the metal, by about 0.1 eV for each Cu atom in our test against measurement. So it makes Cu₂O unstable against CuO and Cu, though the real one is stable."], "values": {"band_gap_eV": 3.95, "gap_type": "indirect", "valence_top_at": "H", "conduction_bottom_at": "M", "least_direct_gap_eV": 4.06, "least_direct_gap_at": "M"}, "structure": {"cell": {"a": 3.516, "c": 11.33}, "sites": [["Ho", "1a", 0, 0, 0], ["Y", "1b", 0, 0, 0.5], ["Cu", "2d", "1/3", "2/3", 0.2492], ["O", "2d", "1/3", "2/3", 0.0896], ["O", "2d", "1/3", "2/3", 0.4089]], "relaxed_in": "r²SCAN", "starting_structure": "a calculated one from the Open Quantum Materials Database"}, "ground_state": {"method": "r²SCAN", "program": "our DFT code", "energy_above_hull_meV_per_atom": 23, "band_gap_eV": 2.97, "magnetic_order_without_4f_moments": "none"}, "run_times": {"this_property": ["Our DFT code, HSE06 single point with band energies (8 atoms, 98 k-points, bands at 4 k-points): 61 s on 16 vCPUs (Intel Xeon)."]}}